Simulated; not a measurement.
{"series": "Responses to fields and strains: HfO2 with 1 Be on cation sites and 1 anion vacancy, in a cell of 32 formula units, as a (111) film", "what_changes": "the strain", "about": "These values are gathered from the members' own records, and the series may have further members that aren't given here. A pair of members is compared in the methods that have both. The methods disagree on it if two put it in opposite orders, each by more than any stated margin, and it's otherwise too close to tell if one is within that margin. Signs are counted likewise. A percentage is null where the mean size is within the margin. Agreement between methods doesn't show that they're right.", "quantities": [{"quantity": "the polar phase's static permittivity normal to the film", "methods_and_checks": ["DFT, for one domain at 0 K, from structures that the learned potential PET-MAD proposed. Each functional has its own relaxations. Against measurements, the static permittivity of stress-free cells in r²SCAN+rVV10 had errors of −31 to +145% (8 values) in HfO2 and its alloys and −11 to +27% (6 values) in ZrO2 and its alloys."], "members": [{"member": "-2%", "r²SCAN+rVV10": 21.3, "r²SCAN": 22.0, "PBEsol": 22.7, "LDA": 21.5}, {"member": "0%", "r²SCAN+rVV10": 21.5, "r²SCAN": 22.3, "PBEsol": 23.1, "LDA": 21.8}, {"member": "2%", "r²SCAN+rVV10": 22.9, "r²SCAN": 23.5, "PBEsol": 24.1, "LDA": 22.9}], "agreement": {"margin": 0.2, "all methods": {"on_each_member's_sign": {"agree": 3, "disagree": 0}, "on_each_pair's_order": {"agree": 2, "disagree": 0, "too_close_to_tell": 1}}, "r²SCAN against r²SCAN+rVV10": {"on_each_member's_sign": {"agree": 3, "disagree": 0}, "on_each_pair's_order": {"agree": 2, "disagree": 0, "too_close_to_tell": 1}, "mean_difference": 0.7, "mean_absolute_difference_as_percent_of_the_mean_size": 3.2, "mean_absolute_difference_in_changes_between_members_as_percent_of_their_mean_size": 12.5}, "PBEsol against r²SCAN+rVV10": {"on_each_member's_sign": {"agree": 3, "disagree": 0}, "on_each_pair's_order": {"agree": 2, "disagree": 0, "too_close_to_tell": 1}, "mean_difference": 1.4, "mean_absolute_difference_as_percent_of_the_mean_size": 6.4, "mean_absolute_difference_in_changes_between_members_as_percent_of_their_mean_size": 25.0}, "LDA against r²SCAN+rVV10": {"on_each_member's_sign": {"agree": 3, "disagree": 0}, "on_each_pair's_order": {"agree": 2, "disagree": 0, "too_close_to_tell": 1}, "mean_difference": 0.167, "mean_absolute_difference_as_percent_of_the_mean_size": 0.8, "mean_absolute_difference_in_changes_between_members_as_percent_of_their_mean_size": 18.8}}}, {"quantity": "the polar phase's e33, in C/m²", "methods_and_checks": ["DFT, for one domain at 0 K, from structures that the learned potential PET-MAD proposed. Each functional has its own relaxations. Signs are for an axis along the polarisation, as counted from the fluorite structure. This quantity wasn't checked against measurements in HfO2 or ZrO2."], "members": [{"member": "-2%", "r²SCAN": -1.73, "PBEsol": -1.86, "LDA": -2.07}, {"member": "0%", "r²SCAN": -1.62, "PBEsol": -1.68, "LDA": -1.8}, {"member": "2%", "r²SCAN+rVV10": -1.74, "r²SCAN": -1.74, "PBEsol": -1.63, "LDA": -1.71}]}, {"quantity": "the polar phase's d33 with its plane clamped, in pm/V", "methods_and_checks": ["DFT, for one domain at 0 K, from structures that the learned potential PET-MAD proposed. Each functional has its own relaxations. Signs are for an axis along the polarisation, as counted from the fluorite structure. This quantity wasn't checked against measurements in HfO2 or ZrO2."], "members": [{"member": "-2%", "r²SCAN": -2.58, "PBEsol": -2.42, "LDA": -2.15}, {"member": "0%", "r²SCAN": -1.83, "PBEsol": -1.56, "LDA": -1.28}, {"member": "2%", "r²SCAN+rVV10": 0.0, "r²SCAN": -0.19, "PBEsol": 0.09, "LDA": 0.29}]}, {"quantity": "the tetragonal phase's static permittivity normal to the film, with its fourfold axis at about 55° to the film's normal", "methods_and_checks": ["DFT, for one domain at 0 K, from structures that the learned potential PET-MAD proposed. Each functional has its own relaxations. Against measurements, the static permittivity of stress-free cells in r²SCAN+rVV10 had errors of −31 to +145% (8 values) in HfO2 and its alloys and −11 to +27% (6 values) in ZrO2 and its alloys."], "members": [{"member": "-2%", "note": "In every method the tetragonal cell has distorted with the cell's own period, and only 37% of the Hf and Zr that could have eight bonds keep them. That can halve its permittivity.", "r²SCAN+rVV10": 29.3, "r²SCAN": 29.8, "PBEsol": 31.2, "LDA": 29.8}, {"member": "0%", "note": "In every method the tetragonal cell has distorted with the cell's own period, and only 41 to 63% of the Hf and Zr that could have eight bonds keep them. That can halve its permittivity. The tetragonal phase's ions don't respond linearly to fields of ±1 MV/cm in r²SCAN+rVV10, so its linear values may hold only for much smaller ones. The tetragonal phase's atoms moved further after its cell was relaxed, which leaves a stress of 0.6 GPa in r²SCAN and 0.3 GPa in PBEsol.", "r²SCAN+rVV10": 41.2, "r²SCAN": 28.3, "PBEsol": 60.0, "LDA": 46.3}, {"member": "2%", "note": "In every method the tetragonal cell has distorted with the cell's own period, and only 29 to 37% of the Hf and Zr that could have eight bonds keep them. That can halve its permittivity.", "r²SCAN+rVV10": 24.0, "r²SCAN": 24.3, "PBEsol": 25.0, "LDA": 23.9}], "agreement": {"margin": 0.3, "all methods": {"on_each_member's_sign": {"agree": 3, "disagree": 0}, "on_each_pair's_order": {"agree": 2, "disagree": 1}}, "r²SCAN against r²SCAN+rVV10": {"on_each_member's_sign": {"agree": 3, "disagree": 0}, "on_each_pair's_order": {"agree": 2, "disagree": 1}, "mean_difference": -4.03, "mean_absolute_difference_as_percent_of_the_mean_size": 14.5, "mean_absolute_difference_in_changes_between_members_as_percent_of_their_mean_size": 77.9}, "PBEsol against r²SCAN+rVV10": {"on_each_member's_sign": {"agree": 3, "disagree": 0}, "on_each_pair's_order": {"agree": 3, "disagree": 0}, "mean_difference": 7.23, "mean_absolute_difference_as_percent_of_the_mean_size": 23.0, "mean_absolute_difference_in_changes_between_members_as_percent_of_their_mean_size": 103.5}, "LDA against r²SCAN+rVV10": {"on_each_member's_sign": {"agree": 3, "disagree": 0}, "on_each_pair's_order": {"agree": 3, "disagree": 0}, "mean_difference": 1.83, "mean_absolute_difference_as_percent_of_the_mean_size": 6.0, "mean_absolute_difference_in_changes_between_members_as_percent_of_their_mean_size": 30.2}}}, {"quantity": "the monoclinic phase's static permittivity normal to the film, with its long axis (when stress-free) at about 55° to the film's normal, its twofold axis at about 55° to the film's normal and the normal within its acute angle", "methods_and_checks": ["DFT, for one domain at 0 K, from structures that the learned potential PET-MAD proposed. Each functional has its own relaxations. Against measurements, the static permittivity of stress-free cells in r²SCAN+rVV10 had errors of −31 to +145% (8 values) in HfO2 and its alloys and −11 to +27% (6 values) in ZrO2 and its alloys."], "members": [{"member": "-2%", "note": "In every method the monoclinic cell lies 30 to 32% of the way from the pure phase to the tetragonal phase, so its permittivity can be far from an undistorted one's.", "r²SCAN+rVV10": 20.3, "r²SCAN": 20.8, "PBEsol": 21.4, "LDA": 20.2}, {"member": "0%", "note": "In every method the monoclinic cell lies 28 to 31% of the way from the pure phase to the tetragonal phase, so its permittivity can be far from an undistorted one's.", "r²SCAN+rVV10": 20.2, "r²SCAN": 20.3, "PBEsol": 20.5, "LDA": 20.2}], "agreement": {"margin": 0.2, "all methods": {"on_each_member's_sign": {"agree": 2, "disagree": 0}, "on_each_pair's_order": {"agree": 0, "disagree": 0, "too_close_to_tell": 1}}, "r²SCAN against r²SCAN+rVV10": {"on_each_member's_sign": {"agree": 2, "disagree": 0}, "on_each_pair's_order": {"agree": 0, "disagree": 0, "too_close_to_tell": 1}, "mean_difference": 0.3, "mean_absolute_difference_as_percent_of_the_mean_size": 1.5, "mean_absolute_difference_in_changes_between_members_as_percent_of_their_mean_size": null}, "PBEsol against r²SCAN+rVV10": {"on_each_member's_sign": {"agree": 2, "disagree": 0}, "on_each_pair's_order": {"agree": 0, "disagree": 0, "too_close_to_tell": 1}, "mean_difference": 0.7, "mean_absolute_difference_as_percent_of_the_mean_size": 3.5, "mean_absolute_difference_in_changes_between_members_as_percent_of_their_mean_size": null}, "LDA against r²SCAN+rVV10": {"on_each_member's_sign": {"agree": 2, "disagree": 0}, "on_each_pair's_order": {"agree": 0, "disagree": 0, "too_close_to_tell": 1}, "mean_difference": -0.05, "mean_absolute_difference_as_percent_of_the_mean_size": 0.2, "mean_absolute_difference_in_changes_between_members_as_percent_of_their_mean_size": null}}}]}